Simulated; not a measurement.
{"formula": "CsGeH", "space_group": "P2_1/m", "property": "refractive index and optical absorption", "method": {"name": "r²SCAN+rVV10 by independent particles, moved to HSE06's gap, without excitons, local fields, phonons or spin–orbit coupling", "program": "dft", "known_error": "In our tests on 54 crystals with direct gaps over 1.2 eV, it missed the refractive index measured below the gap by 3% on average, while Abbe numbers were about a quarter too high, and absorption near the edge was often only half the measured."}, "notes": ["Local fields would lower the index and the absorption most for light polarised perpendicular to its layers. In our tests on four layered semiconductors, that index less the one within the layers was 0.2 to 0.6 too high, so a large birefringence may be half the real one, and a small one many times too small or of the wrong sign.", "Coordinates of k are in the reciprocal axes of the conventional cell."], "caution": "The crystal's structure or ground state is in some doubt; see the notes after the results.", "values": {"refractive_index_at_long_wavelengths": 2.62, "electronic_permittivity": 6.99, "refractive_index_at_589_nm": 3.1, "refractive_index_at_589_nm_by_polarisation": {"along a": 2.43, "perpendicular to the ab plane": 2.78, "along b": 4.07}, "birefringence_at_long_wavelengths": 0.821, "birefringence_at_589_nm": 1.638, "abbe_number": null, "onset_of_direct_absorption_at_1_per_μm_eV": 1.45, "onset_above_band_gap_eV": 0.48, "onset_of_direct_absorption_at_10_per_μm_eV": 1.9, "direct_absorption_at_589_nm_per_μm": 19, "efficiency_of_an_ideal_solar_cell_0.5_μm_thick_by_direct_absorption_percent": 18.9}, "structure": {"cell": {"a": 5.475, "b": 4.185, "c": 7.521, "beta": 109.32}, "sites": [["Cs", "2e", 0.1659, 0.25, 0.307], ["Ge", "2e", 0.4253, 0.25, 0.89], ["H", "2e", 0.1456, 0.25, 0.9149]], "relaxed_in": "r²SCAN+rVV10", "starting_structure": "a guess, made by putting other elements into a known structure and scaling its cell"}, "ground_state": {"method": "r²SCAN+rVV10", "program": "dft", "energy_above_hull_meV_per_atom": 17, "magnetic_order": "none"}, "notes_on_the_results": {"notes": ["Every transition is moved up by 0.26 eV, which makes the least direct gap 1.42 eV, as in HSE06. The band gap in HSE06 is 0.97 eV, and without phonons nothing is absorbed between the two.", "The transition across r²SCAN+rVV10's least direct gap, at a point near k = (0.28, 0, 0.21), is weak: its Kane energy 2|p|²/m is 0.65 eV, as a mean over polarisations. The first transition at that point whose mean Kane energy is 1 eV or more lies 0.66 eV higher.", "Some polarisation reaches 1 per μm at 1.42 eV, and at 1.77 eV all of them do, a spread of 0.36 eV. The first polarisation lies at 32° from c and the last along b, 90° apart.", "Up to 8 eV, the mean ε₂, smoothed by 0.1 eV, has peaks of 7.6 at 2.6 eV, 6.7 at 4.0 eV and 5.5 at 5.5 eV.", "Light of 589 nm lies above the direct gap, so the index there is the real part of a complex one, which we haven't tested and which can change fast with the wavelength. The mean index doesn't rise from 656 nm to 486, where it is 3.49 and 2.94, so it has no Abbe number.", "The mean indices, the absorption, its onsets and the efficiency are from n and k averaged over the three principal polarisations, whose permittivities are the eigenvalues of the complex tensor. The electronic permittivity is the mean of those eigenvalues in the static limit, and so needn't be the mean index squared. At 589 nm the three polarisations have indices of 2.44, 2.77 and 4.07, and coefficients 4πk/λ of 1.4, 10 and 44 per μm. The onsets that are given for single polarisations are for linear ones, which needn't be these. Where the polarisations differ much, a real film or powder can be far from their mean, depending on its grains' size and orientation.", "Sunlight (AM1.5G) offers 49.9 mA/cm² above the band gap of 0.97 eV, of which a film 500 nm thick on a mirror, with no reflection at its front, absorbs 30.7 by direct transitions. With only the radiative loss of a perfect absorber with that gap, a film's efficiency would be 18.9%. With so indirect a gap a real film also absorbs with a phonon's help, as silicon does, and could be far more efficient.", "The onsets share the error of HSE06's gap. In our tests on 27 semiconductors to which it gave under 1 eV, HSE06 missed the measured gap by 0.2 eV on average.", "The remaining notes are on the crystal's structure and ground state.", "At its size, the gap in r²SCAN+rVV10 is typically 20 to 40% too narrow, by our tests, and can be under half the real one."]}, "run_times": {"this_property": ["HSE06 single point with band energies (6 atoms, 96 k-points, bands at 6 k-points): 11 s on 16 vCPUs (Intel Xeon).", "r²SCAN+rVV10 single point with independent-particle optics (6 atoms, 210 k-points, 105-point k-mesh for the optics, 54 bands, k·p interpolation between the k-points): 40 s on 4 vCPUs (Intel Xeon).", "r²SCAN+rVV10 single point with independent-particle optics (6 atoms, 210 k-points, 1 k-point for the optics, 10 empty bands): 18 s on 4 vCPUs (Intel Xeon).", "Together these used 6.8 vCPU-minutes."]}}